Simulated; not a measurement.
{"formula": "CuScTe2", "space_group": "C2/m", "property": "electric field gradients and quadrupole couplings", "method": {"name": "r²SCAN+rVV10", "program": "dft", "known_error": "In our tests on 74 crystals, 83 quadrupole couplings of various elements lay typically 10% from the measured ones, and within 25% four times in five, though small ones can be far off."}, "notes": ["The gradients are for atoms at rest. Vzz is the tensor's principal value of largest size. A coupling is the size of eQVzz/h, for the isotope's tabulated quadrupole moment Q (Stone, IAEA, INDC(NDS)-0833, 2021). A site's number counts its element's sites in the structure's order.", "Spin–orbit coupling is left out, which can move the gradients at and beside Te. In our tests it moved some heavy elements' by next to nothing, and Bi's in Bi₂Se₃ by over half.", "The remaining notes are on the crystal's structure and ground state.", "The ground state's two gaps alone don't show whether spin–orbit coupling has inverted the bands.", "r²SCAN+rVV10 puts Cu's and Ag's filled d levels too high, so such a compound's gap is typically 0.6 to 1.1 eV too narrow, and can close.", "With spin–orbit coupling a gap in r²SCAN+rVV10 is usually too narrow, unless the bands are inverted, so it needn't be nearer the real one than the gap without."], "caution": "The crystal's structure or ground state is in some doubt; see the notes after the results.", "values": {"sites": {"Cu": {"Vzz_1e21_V_per_m2": 0.55, "asymmetry": 0.23, "Vzz_axis": "towards a neighbouring Te", "isotope": "63Cu", "quadrupole_coupling_size_MHz": 2.91, "highest_NQR_line_MHz": 1.47}, "Sc": {"Vzz_1e21_V_per_m2": 0.32, "asymmetry": 0.7, "isotope": "45Sc", "quadrupole_coupling_size_MHz": 1.72, "highest_NQR_line_MHz": 0.349}, "Te1": {"Vzz_1e21_V_per_m2": 15.2, "asymmetry": 0.55}, "Te2": {"Vzz_1e21_V_per_m2": -11.9, "asymmetry": 0.75}}}, "structure": {"cell": {"a": 15.099, "b": 4.141, "c": 7.174, "beta": 116.93}, "sites": [["Cu", "4i", 0.0642, 0, 0.4122], ["Sc", "4i", 0.2606, 0, 0.2764], ["Te", "4i", 0.1276, 0, 0.8107], ["Te", "4i", 0.3795, 0, 0.7236]], "relaxed_in": "r²SCAN+rVV10", "starting_structure": "a calculated one, made by putting other elements into a structure from the Materials Project or the Crystallography Open Database and relaxing it with the learned potential PET-OMat"}, "ground_state": {"method": "r²SCAN+rVV10", "program": "dft", "energy_above_hull_meV_per_atom": 14, "magnetic_order": "none"}, "notes_on_the_results": {"notes": ["By Löwdin's projections, Cu's d orbitals hold 9.82 electrons, and dxy + dx²−y² − (dxz + dyz)/2 − dz² is +0.01, with z along the axis of Vzz. These counts move charge from anions to cations, so they compare only between sites with like neighbours, and to about 0.03 electron. A positive imbalance makes Vzz more positive, but uneven p orbitals, which aren't counted, often outweigh it.", "The remaining notes are on the crystal's structure and ground state.", "Another structure of this formula, one built by analogy with a form of AgScS₂, in space group R3m, lies 6 meV per atom below the crystal."]}, "run_times": {"this_property": ["r²SCAN+rVV10 single point with electric field gradients (8 atoms, 192 k-points): 29 s on 4 vCPUs (AMD EPYC).", "r²SCAN+rVV10 single point (8 atoms, 192 k-points): 33 s on 4 vCPUs (AMD EPYC).", "Together these used 4.1 vCPU-minutes."]}}